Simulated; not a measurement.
{"formula": "Eu2Ta2O7Cl2", "space_group": "C2/m", "property": "band gap", "method": {"name": "HSE06, without phonons or spin–orbit coupling", "program": "dft", "known_error": "We have no test on trivalent europium, whose empty 4f level may set the gap, and in our tests on three chalcogenides of divalent europium, whose gaps start from 4f levels, HSE06 was 1 to 1.5 eV narrower than the measured gap."}, "notes": ["Spin–orbit coupling, which is left out, splits a partly filled f shell, and may change this gap markedly.", "Coordinates of k are in the reciprocal axes of the conventional cell.", "The remaining notes are on the crystal's structure and ground state.", "r²SCAN puts Eu's filled 4f levels too high, which narrows the gap of a compound of divalent Eu or closes it, and its volume can be 5% too small. It also binds trivalent Eu too weakly, by about 0.6 eV for each Eu atom beyond its usual error, in our test against measurement.", "r²SCAN can choose the wrong magnetic order, or give one to a crystal that really has none."], "caution": "The crystal's structure or ground state is in some doubt; see the notes after the results.", "structure": {"cell": {"a": 15.417, "b": 3.9, "c": 6.853, "beta": 114.01}, "sites": [["Eu", "4i", 0.3051, 0, 0.3372], ["Ta", "4i", 0.0344, 0, 0.3007], ["O", "2a", 0, 0, 0], ["O", "4i", 0.0808, 0, 0.6558], ["O", "4i", 0.1765, 0, 0.4371], ["O", "4i", 0.4511, 0, 0.6583], ["Cl", "4i", 0.3208, 0, 0.9336]], "relaxed_in": "r²SCAN", "starting_structure": "a calculated one, made by putting other elements into a structure from the Materials Project or the Crystallography Open Database and relaxing it with the learned potential PET-OMat"}, "values": {"band_gap_eV": 2.77, "gap_type": "direct", "valence_top_at": "zone-boundary point k = (1, 0, −0.5)", "conduction_bottom_at": "zone-boundary point k = (1, 0, −0.5)", "least_direct_gap_eV": 2.77, "band_gap_with_spin_orbit_eV": null}, "ground_state": {"method": "r²SCAN", "program": "dft", "energy_above_hull_meV_per_atom": 5, "band_gap_eV": 0.38, "band_gap_with_spin_orbit_eV": 0.4, "magnetic_order": "ferromagnetic", "kind_of_order_is_decided_in_this_method": false}, "notes_on_the_results": {"notes": ["Both edges belong to the majority spin.", "HSE06 with spin–orbit coupling isn't set up here for magnets. The change that the coupling makes in r²SCAN would leave a gap of 2.79 eV, but what it does to this partly filled shell there needn't hold in HSE06.", "The remaining notes are on the crystal's structure and ground state.", "Its Eu has a moment of about 6 μB, which marks it as trivalent, or nearly so. The real trivalent ion has no moment in its ground state, since its orbital moment, which is left out here, cancels its spin. r²SCAN also puts its one empty majority-spin 4f level at or just above the Fermi level, which closes any real gap or makes it far too narrow.", "The magnetic order is undecided, since the lowest states are too close to rank with confidence.", "The gap depends on the order: in r²SCAN and on the same k-points, another state, with opposed spins and no net moment, has a gap that is 0.06 eV wider."]}, "run_times": {"this_property": ["HSE06 single point with band energies (13 atoms, 48 k-points, bands at 7 k-points, spin-polarised): 71 s on 16 vCPUs (Intel Xeon)."]}}